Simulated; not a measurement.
{"formula": "Hf3CoPd2Al3", "space_group": "P-62m", "property": "relaxed structure and formation energy", "method": {"name": "r²SCAN", "program": "dft", "known_error": "On alloys and other crystals with few anions or none in our tests, it missed measured formation enthalpies by 0.05 eV per atom and volumes by 1.5% on average. Its competing phases and elements may have used any of our builds. Put on one zero, their energies agreed within 0.13 meV per atom in nine of ten, but about one magnetic run in fifty ended in another state."}, "notes": ["A learned potential took the relaxation's first steps, and DFT finished it. No distortion of lower symmetry was looked for, except any that an order of spins or orbitals brings, so the crystal may be unstable against one.", "The values with spin–orbit coupling rest on a further run, with no atom moved. All the others leave it out.", "The hull is built from a list of measured and predicted phases of these elements, in the same method. Most of those were relaxed by a learned potential and then loosely by DFT, which in a few left the potential's cell as it was.", "In our tests the cohesive energies of 22 transition metals missed by 0.4 eV per atom on average, and a compound carries its elements' errors in proportion.", "The states at the Fermi level are averaged over about 0.1 eV.", "Our list of phases has no other structure of this formula, so none was compared.", "r²SCAN puts the magnetic metals Cr, Fe and Co too low in energy beside many of their compounds, so one that has been made can seem unstable, most of all where that element is among its competing phases. In our tests, the formation energies of CoSb, Co₂P, Zr₂Co, HfCo₂, FeGe, FeSi and Cr₃Si lay about 0.1 to 0.2 eV per atom above measured ones, but those of Pt's alloys with Cr or Fe (CrPt₃, FePt, FePt₃ and Fe₃Pt) lay about as far below."], "values": {"formation_energy_eV_per_atom": -0.661, "energy_above_hull_meV_per_atom": 31, "cohesive_energy_eV_per_atom": 5.42, "band_gap_eV": 0.0, "states_at_fermi_level_per_eV_per_atom": 0.65, "unenhanced_sommerfeld_coefficient_mJ_per_K2_per_mol_of_atoms": 1.52, "density_g_per_cm3": 9.86, "volume_Å3_per_atom": 16.62, "magnetic_order": "none", "list_of_orders": [{"order": "no moments", "energy_meV_per_magnetic_atom": 0}, {"order": "spins opposed in 2/3 of the Co–Co pairs at 7.13 Å (0.9 μB on Co)", "energy_meV_per_magnetic_atom": 10.7}, {"order": "parallel spins (0.9 μB on Co)", "energy_meV_per_magnetic_atom": 13.6}], "formation_energy_with_spin_orbit_eV_per_atom": -0.663, "band_gap_with_spin_orbit_eV": 0.0, "states_at_fermi_level_with_spin_orbit_per_eV_per_atom": 0.61, "dimensions_of_bonding": 3, "is_polar": false, "nearest_neighbours_Å": {"Co–Al": 2.45, "Pd–Al": 2.72, "Hf–Co": 2.78}, "neighbours": {"Hf": "1 Co at 2.78 Å, 4 Pd at 2.78 Å, 6 Al (4 at 2.98 and 2 at 3.08 Å) and 2 Hf at 3.44 Å", "Co": "6 Al at 2.45 Å and 3 Hf at 2.78 Å", "Pd": "3 Al at 2.72 Å and 6 Hf at 2.78 Å", "Al": "2 Co at 2.45 Å (89° apart), 2 Pd at 2.72 Å, 6 Hf (4 at 2.98 and 2 at 3.08 Å) and 2 Al at 3.03 Å"}, "shortest_distances_of_other_pairs_Å": {"Co–Co": 3.44, "Pd–Pd": 3.44}, "lowest_mixture_of_other_formulas": [{"formula": "HfPdAl", "space_group": "P-62c", "share_of_atoms": 0.556, "formation_energy_eV_per_atom": -0.77, "structure_is_by_analogy": true}, {"formula": "Hf2PdAl3", "space_group": "P6_3/mmc", "share_of_atoms": 0.222, "formation_energy_eV_per_atom": -0.683, "structure_is_from": "the Materials Project"}, {"formula": "Co2HfAl", "space_group": "Fm-3m", "share_of_atoms": 0.148, "formation_energy_eV_per_atom": -0.554, "structure_is_from": "the Materials Project"}, {"formula": "HfCo", "space_group": "Pm-3m", "share_of_atoms": 0.074, "formation_energy_eV_per_atom": -0.412, "structure_is_from": "the Materials Project"}], "energy_above_that_mixture_meV_per_atom": 31}, "structure": {"cell": {"a": 7.089, "c": 3.436}, "sites": [["Hf", "3f", 0.392, 0, 0], ["Co", "1a", 0, 0, 0], ["Pd", "2d", "1/3", "2/3", 0.5], ["Al", "3g", 0.7532, 0, 0.5]], "relaxed_in": "r²SCAN", "before_relaxation": {"source": "a calculated one from the Open Quantum Materials Database", "space_group": "P-62m", "cell": {"a": 7.094, "c": 3.477}, "sites": [["Hf", "3f", 0.3914, 0, 0], ["Co", "1a", 0, 0, 0], ["Pd", "2d", "1/3", "2/3", 0.5], ["Al", "3g", 0.7524, 0, 0.5]]}}, "notes_on_the_results": {"notes": ["The formation energy is relative to hcp Hf, ferromagnetic fcc Co (lower in r²SCAN than its usual form), fcc Pd (ferromagnetic in r²SCAN, unlike the real metal; the moments lower that metal by about 10 meV per Pd atom) and fcc Al.", "This is the lowest state found from five collinear starts. The list's distances and energies, per Co, are from rougher runs with fewer k-points, on the structure relaxed from parallel spins."]}, "run_times": {"relaxation_and_ground_state": ["The learned potential PET-OMat, first guess at the structure, which DFT may not use (9 atoms): 6 s on 4 vCPUs (Intel Xeon).", "r²SCAN single point, 10 runs: from 11 s (9 atoms, 275 k-points, light settings) to 2.0 min (18 atoms, 150 k-points, spin-polarised, light settings) on 4 vCPUs (AMD EPYC), summing to 4.9 min.", "r²SCAN single point, 2 runs (18 atoms, spin-polarised, light settings): 32 s (198 k-points) and 76 s (216 k-points) on 16 vCPUs (AMD EPYC).", "r²SCAN relaxation (9 atoms, 297 k-points, 7 steps): 27 s on 4 vCPUs (AMD EPYC).", "r²SCAN relaxation, 5 runs: from 11 s (9 atoms, 735 k-points, 5 steps) to 41 s (18 atoms, 128 k-points, spin-polarised, 4 steps) on 16 vCPUs (AMD EPYC), summing to 1.9 min.", "r²SCAN single point with band energies (9 atoms, 432 k-points, bands at 158 k-points): 12 s on 16 vCPUs (AMD EPYC).", "r²SCAN single point with density of states (9 atoms, 144 k-points, 1,152-point k-mesh for the density of states): 25 s on 4 vCPUs (AMD EPYC).", "r²SCAN+SOC single point with density of states (9 atoms, 144 k-points, 1,152-point k-mesh for the density of states): 31 s on 16 vCPUs (AMD EPYC).", "Together these used 93 vCPU-minutes."]}}